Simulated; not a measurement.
{"film": "RuAl", "face": "RuAl(110)", "precursor": "RuO4", "co_reactants": ["AlH(CH3)2"], "about": "A calculated cycle of thermal atomic layer deposition (ALD), in growth on one face of the film itself, so it says nothing of nucleation on another material. Its values are calculated, and use a measurement only where they say so. The precursor and the process may never have been tried, and volatility wasn't calculated. * marks an adsorbed species, (g) a gas and (s) a solid. Formulas show which atoms are joined, and no multiple bonds.", "caveat": "In rev-vdW-DF2's tests of this slab with Cl, CO and an adatom, a finer k-mesh than the energies' moved an energy of adsorption by up to 0.007 eV (0.4%), a wider cell (where the site was the same) by 0.01 eV (0.6%), and more held layers by 0.05 eV (2.7%), where the percentages are of those energies' mean size. The clean slab has no moment in rev-vdW-DF2, but r²SCAN+rVV10 has a magnetic state that is 1 meV an atom lower, which isn't used.", "series": ["Thermal ALD on RuAl(110) with AlH(CH3)2, in which the metal's precursor changes", "Thermal ALD on RuAl(110) from RuO4, in which the co-reactant changes", "Thermal ALD from RuO4 and AlH(CH3)2, in which the film or its face changes"], "conditions": "RuO4 at 10 Pa for 2 s, then AlH(CH3)2 at 100 Pa for 10 s, each followed by 5 s in vacuum. Single AlH(CH3)2 units are in equilibrium with larger molecules, which are taken to land as such units with no barrier.", "method": {"slab": "The slab was cut from the crystal at rev-vdW-DF2's lattice (a = 2.993 Å), and is 6.3 Å thick, with its lowest 50% of atoms held and Al and Ru outermost. In rev-vdW-DF2 its surface energy is 42% above that of the lowest face that was tried, (100), at chemical potentials midway between those of the film's equilibria with its two neighbouring solids.", "dft": "Plane-wave PAW DFT in our DFT code. Each adsorbed fragment and each step was calculated alone on a slab about 11 to 14 Å wide. Learned potentials proposed poses and paths, and rev-vdW-DF2 gave the structures and the adsorbates' harmonic vibrations. r²SCAN+rVV10, optB88-vdW and RPBE are single points on those. optB88-vdW is close kin to rev-vdW-DF2, so their agreement shows little. RPBE has no dispersion, and can leave a molecule unbound on those structures, which acts as a false barrier to its landing, so its kinetics means little for bulky precursors. r²SCAN+rVV10 would make this slab a magnet, so for states with a moment it ran without spin, and rev-vdW-DF2's change with spin was added. ", "network": "The steps were listed by rule: the loss of each ligand, the scissions of small fragments, chosen transfers of H and of ligands, and the ways to volatile products. A step outside that list may be faster. A metal complex or silane that any of our cycles doses is taken only in the pose in which it lands, even where a step makes it on the face. Some have a form that is lower by 0.2 to about 2 eV, so such a step can be far too slow. No step here joins C* to C2*, which can matter. The co-reactant by itself runs on all this cycle's steps, which depend on the precursor's ligands, so its own deposit, and whether growth counts as self-limited, can differ greatly between cycles on one face.", "rates": "Harmonic transition-state theory, on the adsorbates' own modes less a saddle's lowest, with those under 50 cm⁻¹ raised to that, and ideal gases with their full entropy. There's no tunnelling, and equivalent paths count once. Diffusion and a molecule's landing in its adsorbed state are assumed to have no barrier. An atom joins or leaves a solid, with no barrier, as a bare adatom. On a flat face a lone one usually lies well above the solid, so the last ligand may leave more easily at a real step or island. A metal atom can also do so with one of the face's O, as at a kink, and in a further run with one halogen. Either can give etching, which may or may not be real. Where DFT's layers of a compound film's own elements, or of Al or Zn, gather into islands, atoms also pass straight between those and the solids, which can speed etching as well as growth, though a step's values are a lone adatom's. Other atoms first have to leave theirs.", "simulation": "Our own mean-field rate equations, with 15 sites a nm² and nothing fitted to measurements, ran from the clean face for up to 100 cycles. Residues can go on building up for thousands, so even a growth that isn't marked as still changing may later fall, or stop. By-products never return, one with a metal, Si or B but no C or H leaves no faster than its vapour pressure in that functional allows (where it isn't also a reactant, and the calculated solids and 100 Pa of O2 can make it up; RPBE's is often many powers of ten above the others', and can give false etching), and the face keeps its structure. In a cycle, residues stay on top and block the face, and a solid that their chemical potentials favour is only noted. The precursor was also run by itself, on the steps that all its cycles on this face share, and once more with its metal's carbides, nitrides, oxides and phosphides free to grow and one atomic layer of the film within reach. Any carbon of its own can also become graphite, with no barrier, in a third such run, and in no other. In those three its own O, and its N except on a nitride, are crowded as its other fragments are. No other solid has a surface of its own, so the model can miss the growth of an oxide that ends a real window. The cycles ended sooner only where they repeated exactly, or were very slow to integrate. Any others are marked as still changing if their deposit varied by over 5% plus 0.005 atoms a nm² in the last 30, unless they swing. A swing's mean can depend on the time steps. The metal and each calculated compound of the film's two elements can grow, with no barrier to nucleation or to mixing, though a bare metal atom reaches a compound only through its pure solid, and one atomic layer of the earlier film can react in each cycle, or in the whole of a reactant's run by itself. Many windows rest on that depth. Bare foreign adatoms that are under 1e-20 a site name no solid, unless the face also holds islands of them, or bare carbon chains.", "crowding": "A fragment's binding weakens as in DFT's layers of it, or of one with the same two or more atoms other than H, and steeply beyond the densest, which a small cell can make too sharp for a large ligand. Any other, and NH3, is raised by the layer's spreading pressure times its van der Waals footprint, and if it's volatile by at most its binding. Any attraction in DFT's layers is left out, unless single atoms gather into islands. A gas with a calculated vapour pressure counts as volatile above 1e-4 Pa, a sharp switch that can itself start or stop the growth. Only this cycle's own layers lend their curves, so another cycle on this face may crowd the same fragment differently. A molecule that may lie on top of the layer takes almost no room, so one that evaporates slowly can pile up past a layer. A metal complex's saddle is raised as its reactants are, and any other by the mean of its two sides. There are no hydrogen bonds between unlike species, so NH3 and H2O are hindered too much. In 5678 of our rev-vdW-DF2 calculations of a fragment or a saddle in a layer of another, made after this rule was chosen, the mean rise was 0.52 eV, and 0.80 eV by this rule, whose mean error was 0.50 eV (77% of the rises' mean size). 40% of those layers were of O, CO, Cl or F, and 75% on pure metals. A full layer can jam, since a step's products need their whole size in it, which can give a false lack of growth. Growth can be very sensitive to those sizes: making one residue 7% smaller cut one cycle's a hundredfold, and giving fragments that differ only in H their own sizes, in place of one, moved some onsets by over 200 K, in several functionals alike. The model also assumes that H crowds only H, that bare metal atoms crowd only each other, that a co-reactant's own O, N, halogen, Si, B, Al or Zn species crowd only each other (but for O beside a halide or oxide precursor), and that all the rest crowd each other. In DFT's layers those groups do crowd each other. The assumption stands in for a real layer's defects and for reactions on top of it, so the groups' amounts can add up to more than a real face holds. One further run has a single group."}, "checks_against_measurements": ["This model missed our pass mark against published processes (70% of each outcome right, and temperatures within 50 K, better than guessing their median and 75% in order). So did an earlier version, whose cases guided its changes. It ran at its own doses, on flat faces, and is fitted to no case, but wasn't built blind to any. Growth counted, self-limited or not, at any temperature that the paper tried, unless one foreign solid stayed favoured. The figures are rev-vdW-DF2's. Its new cases are too few for a pass. Of 6 processes that grew the metal, it grew it in 3, but all of those are just old cases with one more dose. In 6 that grew an oxide or a nitride, it grew no metal, but nothing else either. For 7 precursors, its temperatures of decomposition were a mean 219 K from the published ones (42% of the absolute temperature; +162 K with its sign), or 120 K (23%; +40 K) if their carbon can become graphite, against 85 K for guessing their median. Many of the published ones are only upper bounds, and one is disputed. On the old cases, which are no test of the changes, it grew the metal in 19 of the 24 that did (RPBE in 4, and rev-vdW-DF2 in 2 if every adsorbate crowds every other), and wrongly in 3 of the 11 that didn't. It was off by 78 K (16%; +58 K) in 18 lowest reported temperatures of growth, against 47 K for guessing, and by 267 K (50%; +255 K) in 8 of decomposition, or 126 K (24%; +37 K) with graphite, against 86 K. Temperatures outside 50 to 650 °C count as those ends, and without graphite 9 of the 15 precursors didn't decompose below 650 °C. Most of the processes that grew the metal burn the ligands of Ru, Rh or Ir, and none confirms the model's growth from a chloride, or of a silicide or an aluminide.", "The model also missed our pass mark on published processes for Co, Cu, Ni, Pt, W and four nitrides, with no silicide or aluminide among them. They were listed beforehand, but the model was then changed after runs on closely related cycles, and a few weren't calculated. In rev-vdW-DF2 it grew the metal in 13 of 15 that did (7 if every adsorbate crowds every other, and 4 in RPBE), though two of those were only a Cu precursor's own decomposition. The count stayed at 13 until more of nitrogen's steps were added, which made it 14, but that came after these results had been seen, so the gain is no test. It grew the metal in just 2 of 12 more that had been set aside as poorer tests. It grew a conducting nitride in 2 of 10 that did, and only from 450 °C. Of 28 that gave an oxide, another nitride or nothing, it wrongly grew the conductor in 11 (4 with that crowding), and nothing in 14. With O₂ or O₃ as the only co-reactant, all 12 processes of Co, Cu, Ni and W really gave oxides, but it gave the metal in 7. It was off by a mean 122 K (23% of the absolute temperature; +89 K with its sign) in 11 lowest reported temperatures of growth, most of all on the nitrides, against 79 K for guessing their median. In 11 temperatures of decomposition, many only bounds and none on Cu or Ni, it was off by 264 K (51%; +264 K), or 135 K (26%; +84 K) with graphite, against 66 K. Those figures count as 650 °C the 2 that didn't grow below that, and the 7 that didn't decompose (1 with graphite).", "Against the tabulated enthalpies of 26 whole reactions of 12 precursors (halides, carbonyls and RuO₄), for each molecule of precursor, the mean absolute error was 1.57 eV (47% of the mean size) in rev-vdW-DF2, 1.59 (47%) in r²SCAN+rVV10, 1.94 (57%) in optB88-vdW and 1.76 (52%) in RPBE. Every one was too far uphill in every method, so the methods' spread doesn't show this error. VASP repeated three of them in all but RPBE, and was a further 0.05 to 0.36 eV uphill (2% to 13% of the error). In rev-vdW-DF2, 93 differences between them of over 0.3 eV (5.1 on average) were 15% off, and 95% had the right sign. So rev-vdW-DF2 missed our pass mark (0.5 eV and 15%). For 3 that burn two precursors' ligands, the mean absolute error was 5.53 eV (8.9% of the mean size) in rev-vdW-DF2, 4.46 (7.1%) in r²SCAN+rVV10, 5.67 (9.1%) in optB88-vdW and 4.88 (7.8%) in RPBE. So rev-vdW-DF2 missed our pass mark (the same).", "Against 15 barriers of small molecules on Ru, Rh, Ir and NiAl, derived from measurements (three are those of functionals that match molecular beams, one of them RPBE), the mean absolute error was 0.41 eV (46% of the mean size) in rev-vdW-DF2, 0.50 (55%) in r²SCAN+rVV10, 0.35 (39%) in optB88-vdW and 0.16 (18%) in RPBE. On average rev-vdW-DF2 put the 7 from the gas 0.56 eV (77%) too low, the 5 splittings on the surface 0.29 eV (31%) too low and the 3 recombinations 0.28 eV (22%) too high. In rev-vdW-DF2, 29 differences between them of over 0.2 eV (0.87 on average) were 58% off, and 86% had the right sign. So rev-vdW-DF2 missed our pass mark (0.2 eV and 25%, with differences under 50% off and 85% right in sign). RPBE met it. Trends between faces are barely tested. No measured case had a halogen, a precursor or a large ligand, or was on Mo or a silicide.", "Against 9 binding energies of H, O and small molecules on Ru, Rh and Ir, derived from measurements, the mean absolute error was 0.33 eV (29% of the mean size) in rev-vdW-DF2, 0.49 (43%) in r²SCAN+rVV10, 0.33 (29%) in optB88-vdW and 0.29 (25%) in RPBE. In rev-vdW-DF2, all of them were too strong. RPBE's error is mostly that of NH₃ and two alkanes, which it binds too weakly or not at all. In rev-vdW-DF2, 7 differences between them of over 0.2 eV (0.61 on average) were 25% off, and 100% had the right sign. So rev-vdW-DF2 missed our pass mark (0.2 eV and 25%, with differences under 50% off and 85% right in sign). Trends between faces are barely tested. No measured case had a halogen, a precursor or a large ligand, or was on Mo or a compound."], "this_network": {"fragments": 50, "steps": {"with a saddle": 73, "with no saddle on their lowest proposed path": 3, "with an estimated top": 2, "dropped, since a fragment of theirs falls apart by itself": 1}, "layers": 13}, "how_steps_are_given": "Each functional's list is the reaction energy and the barrier (electronic, in eV), and log10 of the rate constant per second at 200, 300 and 400 °C. All are for the bare face, and count from reactants that lie apart, so crowding changes them. A rate is the constant times each reactant's coverage, and a landing's is for one site at its dose's pressure. The bonds and the prefactor are rev-vdW-DF2's, and the prefactor goes with the electronic barrier at 300 °C. The lists of fastest steps rank only scissions, chosen transfers and desorption, and not additions or most other reverse steps, which may be faster.", "cycle": {"simulation": "rev-vdW-DF2's at 400 °C", "outcome": "the cycles deposit an excess of the co-reactant's metal, off the film's composition, with solid C favoured; the co-reactant by itself, from the clean face, goes on depositing its own metal", "its last cycle's balance for each Ru atom, to two figures, without traces but with side reactions, which an endless supply of gas can make huge": "160000 AlH(CH3)2(g) + RuO4(g) → 0.1 Ru4Al13(s) + 0.58 RuAl6(s) + 160000 Al(s) + 4800 C2H4(g) + 160000 C2H2(g) + 4 CO(g) + 400000 H2(g) + 24 CH3(g) + 1800 CH4(g)", "route": "One closed route along that cycle's net flows, for one unit of RuAl6. Others run beside it, so its net reaction needn't be the balance.", "net": {"reaction": "6 AlH(CH3)2(g) + RuO4(g) → RuAl6(s) + 4 CO(g) + 5 H2(g) + 8 CH4(g)", "electronic energy, and free energy at 200, 300 and 400 °C with each gas at 1 bar, in eV": {"rev-vdW-DF2": [-8.36, -13.13, -14.06, -14.96], "r²SCAN+rVV10": [-9.02, -13.79, -14.71, -15.62], "optB88-vdW": [-7.56, -12.33, -13.26, -14.17], "RPBE": [-8.22, -12.99, -13.92, -14.82]}, "agreement": "The functionals agree on the sign at 300 °C, where they differ by up to 1.45 eV, or 10% of its mean size.", "by_other_methods": {"about": "Enthalpy at 298 K, partly from measurement. The gases and the solid's free atoms are in each method, in Gaussians, with rev-vdW-DF2's vibrations. The atoms condense by their elements' measured enthalpies of sublimation (CRC Handbook, 2000), and a compound forms from its elements in rev-vdW-DF2. It has no spin–orbit coupling, whose lowering of a heavy atom would put deposition further downhill. No rate or simulation uses it. Against the tabulated enthalpies of 12 reductions of gaseous halides and oxides by H₂, the mean absolute error was 0.46 eV (20% of the mean size) in ωB97M-V, 0.55 (23%) in ωB97M(2) and 0.35 (15%) in CCSD(T). So ωB97M-V missed our pass mark (0.5 eV and 15%). On the 26 reactions by which the slabs' methods were checked, the mean absolute error was 0.72 eV (21% of the mean size) in ωB97M-V, 0.85 (25%) in ωB97M(2) and 0.32 (9.4%) in CCSD(T). On the 3 that burn ligands, the mean absolute error was 1.68 eV (2.7% of the mean size) in ωB97M-V, 1.68 (2.7%) in ωB97M(2) and 0.32 (2.1%) in CCSD(T) (on the 1 that gave a value). No scored case had Rh or Ir.", "enthalpy_at_25_°C_eV": {"CCSD(T)": -11.28, "ωB97M-V": -12.06, "ωB97M(2)": -10.16}}}, "doses": [{"dose": "RuO4", "sum": "4 Al(s) + RuO4(g) + 6 Al* → RuAl6(s) + 4 AlO*", "steps": [{"step": "RuO4(g) → RuO4*", "rev-vdW-DF2": [-6.36, 0.0, 3.8, 3.8, 3.7], "r²SCAN+rVV10": [-7.05, 0.0, 3.8, 3.8, 3.7], "optB88-vdW": [-6.66, 0.0, 3.8, 3.8, 3.7], "RPBE": [-4.11, 0.0, 3.8, 3.8, 3.7]}, {"step": "RuO4* → RuO3* + O*, with no saddle by assumption", "note": "Many starts of RuO4* fell apart as they relaxed on the learned potential PET-MAD, so the simulation lets it split and rejoin with no saddle, beside any path that has one. DFT didn't test that.", "reaction_energy_eV": {"rev-vdW-DF2": -0.13, "r²SCAN+rVV10": -0.18, "optB88-vdW": 0.01, "RPBE": -0.53}}, {"step": "RuO3* → RuO2* + O*", "note": "Its lowest proposed path had no saddle. Any further barrier is the height of a pose on that path over the lowest one.", "rev-vdW-DF2": [-0.71, 8.4, 9.1, 9.6], "r²SCAN+rVV10": [-0.92, 0.09, 11.4, 11.5, 11.6], "optB88-vdW": [-0.73, 0.35, 8.6, 9.2, 9.7], "RPBE": [-0.35, 0.61, 5.9, 7.0, 7.7], "log10_prefactor": 12.3}, {"step": "RuO2* → RuO* + O*", "rev-vdW-DF2": [-0.22, 0.32, 9.8, 10.4, 10.8], "r²SCAN+rVV10": [-0.18, 0.42, 8.8, 9.5, 10.1], "optB88-vdW": [-0.14, 0.3, 9.9, 10.5, 10.9], "RPBE": [-0.54, 0.14, 11.7, 12.0, 12.2], "bonds_at_the_saddle": "Ru–O 3.00 Å", "log10_prefactor": 13.2}, {"step": "RuO* → Ru(s) + O*, as at a kink, with no saddle by assumption", "reaction_energy_eV": {"rev-vdW-DF2": -2.07, "r²SCAN+rVV10": -2.3, "optB88-vdW": -2.05, "RPBE": -1.58}}, {"step": "Al(s) → Al*", "times": "4", "reaction_energy_eV": {"rev-vdW-DF2": -0.88, "r²SCAN+rVV10": -0.86, "optB88-vdW": -0.93, "RPBE": -0.63}}, {"step": "1/6 Ru(s) + Al* → 1/6 RuAl6(s)", "times": "6", "reaction_energy_eV": {"rev-vdW-DF2": 0.51, "r²SCAN+rVV10": 0.47, "optB88-vdW": 0.54, "RPBE": 0.26}}, {"step": "Al* + O* → AlO*", "times": "4", "rev-vdW-DF2": [0.08, 0.31, 9.9, 10.5, 10.9], "r²SCAN+rVV10": [0.25, 0.46, 8.3, 9.2, 9.8], "optB88-vdW": [0.03, 0.27, 10.3, 10.8, 11.2], "RPBE": [0.06, 0.29, 10.1, 10.6, 11.0], "bonds_at_the_saddle": "Al–O 2.56 Å", "log10_prefactor": 13.2}]}, {"dose": "AlH(CH3)2", "sum": "6 AlH(CH3)2(g) + 4 AlO* → 4 Al(s) + 6 Al* + 4 CO(g) + 5 H2(g) + 8 CH4(g)", "steps": [{"step": "AlH(CH3)2(g) → AlH(CH3)2*", "times": "6", "rev-vdW-DF2": [-2.81, 0.0, 3.7, 4.8, 4.9], "r²SCAN+rVV10": [-3.19, 0.0, 2.7, 4.1, 4.8], "optB88-vdW": [-2.68, 0.0, 3.6, 4.7, 4.9], "RPBE": [-1.97, 0.0, 4.6, 5.0, 4.9]}, {"step": "AlH(CH3)2* → Al(CH3)2* + H*", "times": "6", "rev-vdW-DF2": [-0.1, 0.3, 11.8, 12.3, 12.6], "r²SCAN+rVV10": [-0.13, 0.41, 10.6, 11.3, 11.8], "optB88-vdW": [-0.07, 0.24, 12.3, 12.7, 13.0], "RPBE": [-0.05, 0.23, 12.5, 12.9, 13.1], "bonds_at_the_saddle": "Al–H 2.46 Å", "log10_prefactor": 14.9}, {"step": "Al(CH3)2* → Al(CH3)* + CH3*", "times": "6", "note": "Its lowest proposed path had no saddle. Any further barrier is the height of a pose on that path over the lowest one.", "rev-vdW-DF2": [-0.22, 0.0, 12.2, 12.2, 12.2], "r²SCAN+rVV10": [-0.26, 0.0, 12.2, 12.2, 12.2], "optB88-vdW": [-0.15, 0.0, 12.2, 12.2, 12.2], "RPBE": [-0.13, 0.0, 12.2, 12.2, 12.2], "log10_prefactor": 12.2}, {"step": "Al(CH3)* → Al* + CH3*", "times": "6", "rev-vdW-DF2": [0.32, 0.88, 2.7, 4.2, 5.3], "r²SCAN+rVV10": [0.33, 0.97, 1.7, 3.4, 4.7], "optB88-vdW": [0.43, 0.94, 2.0, 3.7, 4.9], "RPBE": [0.76, 1.21, -0.9, 1.3, 2.9], "bonds_at_the_saddle": "Al–C 2.45 Å", "log10_prefactor": 12.0}, {"step": "AlO* → Al* + O*", "times": "4", "rev-vdW-DF2": [-0.08, 0.24, 10.4, 10.8, 11.1], "r²SCAN+rVV10": [-0.25, 0.21, 10.7, 11.1, 11.3], "optB88-vdW": [-0.03, 0.24, 10.3, 10.8, 11.1], "RPBE": [-0.06, 0.23, 10.5, 10.9, 11.2], "bonds_at_the_saddle": "Al–O 2.56 Å", "log10_prefactor": 12.9}, {"step": "CH3* → CH2* + H*", "times": "4", "rev-vdW-DF2": [-0.27, 0.3, 10.8, 11.2, 11.5], "r²SCAN+rVV10": [-0.37, 0.31, 10.6, 11.1, 11.4], "optB88-vdW": [-0.24, 0.33, 10.4, 10.9, 11.2], "RPBE": [-0.24, 0.32, 10.6, 11.1, 11.4], "bonds_at_the_saddle": "C–H 1.59 Å", "log10_prefactor": 13.8}, {"step": "CH2* → CH* + H*", "times": "4", "rev-vdW-DF2": [-0.67, 0.2, 11.9, 12.1, 12.3], "r²SCAN+rVV10": [-0.82, 0.18, 12.1, 12.3, 12.4], "optB88-vdW": [-0.6, 0.26, 11.2, 11.5, 11.8], "RPBE": [-0.61, 0.24, 11.5, 11.7, 12.0], "bonds_at_the_saddle": "C–H 1.40 Å", "log10_prefactor": 13.9}, {"step": "CH* + O* → HCO*", "times": "4", "rev-vdW-DF2": [0.86, 1.37, -1.8, 0.8, 2.6], "r²SCAN+rVV10": [1.04, 1.59, -4.0, -1.1, 1.0], "optB88-vdW": [0.87, 1.36, -1.7, 0.9, 2.7], "RPBE": [0.74, 1.32, -1.2, 1.3, 3.0], "bonds_at_the_saddle": "C–O 1.73 Å", "log10_prefactor": 12.8}, {"step": "HCO* → CO* + H*", "times": "4", "rev-vdW-DF2": [-0.87, 0.52, 8.9, 9.7, 10.3], "r²SCAN+rVV10": [-0.91, 0.55, 8.5, 9.4, 10.0], "optB88-vdW": [-0.86, 0.57, 8.3, 9.2, 9.8], "RPBE": [-1.16, 0.44, 9.7, 10.3, 10.8], "bonds_at_the_saddle": "C–H 1.30 Å", "log10_prefactor": 14.2}, {"step": "CO* → CO(g)", "times": "4", "rev-vdW-DF2": [2.26, 2.26, -7.7, -3.7, -0.9], "r²SCAN+rVV10": [2.42, 2.42, -9.4, -5.1, -2.1], "optB88-vdW": [2.2, 2.2, -7.1, -3.2, -0.5], "RPBE": [1.9, 1.9, -3.9, -0.5, 1.8], "log10_prefactor": 16.2}, {"step": "CH3* + H* → CH4*", "times": "8", "rev-vdW-DF2": [0.2, 0.79, 5.4, 7.0, 8.2], "r²SCAN+rVV10": [0.37, 0.97, 3.5, 5.5, 6.8], "optB88-vdW": [0.04, 0.73, 6.1, 7.6, 8.7], "RPBE": [-0.13, 0.62, 7.3, 8.6, 9.5], "bonds_at_the_saddle": "C–H 1.55 Å", "log10_prefactor": 14.0}, {"step": "CH4* → CH4(g)", "times": "8", "rev-vdW-DF2": [0.2, 0.2, 11.3, 11.5, 11.6], "r²SCAN+rVV10": [0.25, 0.25, 10.7, 11.0, 11.2], "optB88-vdW": [0.22, 0.22, 11.0, 11.3, 11.4], "RPBE": [-0.13, 0.0, 13.0, 13.1, 13.1], "log10_prefactor": 13.2}, {"step": "2 H* → H2*", "times": "5", "rev-vdW-DF2": [0.52, 0.54, 7.8, 8.9, 9.7], "r²SCAN+rVV10": [0.66, 0.67, 6.3, 7.7, 8.7], "optB88-vdW": [0.5, 0.53, 8.0, 9.1, 9.9], "RPBE": [0.49, 0.51, 8.1, 9.2, 10.0], "bonds_at_the_saddle": "H–H 1.18 Å", "log10_prefactor": 13.7}, {"step": "H2* → H2(g)", "times": "5", "rev-vdW-DF2": [0.78, 0.78, 6.4, 7.8, 8.7], "r²SCAN+rVV10": [0.94, 0.94, 4.7, 6.4, 7.5], "optB88-vdW": [0.69, 0.69, 7.4, 8.6, 9.4], "RPBE": [0.56, 0.56, 8.7, 9.7, 10.4], "log10_prefactor": 14.7}, {"step": "Al* → Al(s)", "times": "4", "reaction_energy_eV": {"rev-vdW-DF2": 0.88, "r²SCAN+rVV10": 0.86, "optB88-vdW": 0.93, "RPBE": 0.63}}]}]}, "competing_reactions": {"fastest_steps_of_each_reactant_and_ligand": {"RuO4*": [{"step": "RuO4* → RuO3* + O*, with no saddle by assumption", "values": "as above"}, {"step": "RuO4* → RuO3* + O*", "note": "In DFT further bonds parted beyond its top.", "rev-vdW-DF2": [-0.13, 0.34, 10.1, 10.7, 11.2], "r²SCAN+rVV10": [-0.18, 0.35, 9.9, 10.6, 11.0], "optB88-vdW": [0.01, 0.3, 10.4, 11.0, 11.4], "RPBE": [-0.53, 0.25, 11.0, 11.4, 11.8], "bonds_at_the_saddle": "Ru–O 2.59 Å", "log10_prefactor": 13.7}, {"step": "RuO4* → RuO4(g)", "rev-vdW-DF2": [6.36, 6.36, -49.8, -38.1, -29.9], "r²SCAN+rVV10": [7.05, 7.05, -57.2, -44.2, -35.1], "optB88-vdW": [6.66, 6.66, -53.0, -40.7, -32.1], "RPBE": [4.11, 4.11, -25.9, -18.3, -13.1], "log10_prefactor": 17.8}], "AlH(CH3)2*": [{"step": "AlH(CH3)2* → Al(CH3)2* + H*", "values": "as above"}, {"step": "AlH(CH3)2* → AlH(CH3)* + CH3*", "rev-vdW-DF2": [-0.41, 0.06, 12.1, 12.2, 12.3], "r²SCAN+rVV10": [-0.47, 0.07, 12.0, 12.1, 12.2], "optB88-vdW": [-0.32, 0.07, 12.0, 12.1, 12.2], "RPBE": [-0.29, 0.07, 12.0, 12.1, 12.2], "bonds_at_the_saddle": "Al–C 2.26 Å", "log10_prefactor": 12.8}, {"step": "AlH(CH3)2* → AlH(CH3)2(g)", "rev-vdW-DF2": [2.81, 2.81, -11.5, -6.5, -3.0], "r²SCAN+rVV10": [3.19, 3.19, -15.6, -9.9, -5.8], "optB88-vdW": [2.68, 2.68, -10.1, -5.4, -2.0], "RPBE": [1.97, 1.97, -2.6, 0.9, 3.3], "log10_prefactor": 18.2}], "CH3*": [{"step": "CH3* → CH2* + H*", "values": "as above"}, {"step": "CH3* → CH3(g)", "rev-vdW-DF2": [2.2, 2.2, -6.2, -2.2, 0.5], "r²SCAN+rVV10": [2.17, 2.17, -5.8, -1.9, 0.8], "optB88-vdW": [2.08, 2.08, -4.8, -1.1, 1.5], "RPBE": [1.58, 1.58, 0.4, 3.2, 5.2], "log10_prefactor": 17.1}]}, "the_precursor_alone": {"about": "One dose and purge of the precursor on the clean face at 400 °C, in rev-vdW-DF2's simulation.", "gases_given_off_less_taken_up_per_nm2": {"RuO4(g)": -5.4, "RuO3(g)": 0.018}, "left_on_each_nm2": {"O*": 16, "AlO*": 5.5, "Al*": 0.14}, "one_of_its_routes": "RuO4(g) → Ru(s) + 4 O*", "steps": [{"step": "RuO4(g) → RuO4*", "values": "as above"}, {"step": "RuO4* → RuO3* + O*, with no saddle by assumption", "values": "as above"}, {"step": "RuO3* → RuO2* + O*", "values": "as above"}, {"step": "RuO2* → RuO* + O*", "values": "as above"}, {"step": "RuO* → Ru(s) + O*, as at a kink, with no saddle by assumption", "values": "as above"}]}, "by_thermodynamics": {"about": "Each reactant's most favourable overall reaction by itself or with the film, whatever its rate, among the calculated solids and this network's gases, by rev-vdW-DF2's free energy at 300 °C.", "RuO4": {"reaction": "8/3 RuAl(s) + RuO4(g) → 4/3 Al2O3(s) + 11/3 Ru(s)", "electronic energy, and free energy at 200, 300 and 400 °C with each gas at 1 bar, in eV": {"rev-vdW-DF2": [-14.75, -13.43, -13.17, -12.92], "r²SCAN+rVV10": [-15.98, -14.67, -14.41, -14.16], "optB88-vdW": [-15.32, -14.0, -13.75, -13.49], "RPBE": [-11.59, -10.28, -10.02, -9.76]}, "agreement": "The functionals agree on the sign at 300 °C, where they differ by up to 4.39 eV, or 34% of its mean size."}, "AlH(CH3)2": {"reaction": "2 RuAl(s) + AlH(CH3)2(g) → Ru2Al3(s) + 1/4 C(s) + 7/4 CH4(g)", "electronic energy, and free energy at 200, 300 and 400 °C with each gas at 1 bar, in eV": {"rev-vdW-DF2": [-2.38, -2.33, -2.35, -2.35], "r²SCAN+rVV10": [-2.65, -2.59, -2.61, -2.62], "optB88-vdW": [-2.22, -2.17, -2.18, -2.19], "RPBE": [-2.33, -2.28, -2.3, -2.3]}, "agreement": "The functionals agree on the sign at 300 °C, where they differ by up to 0.43 eV, or 18% of its mean size."}}, "decomposition_in_the_gas": {"method": "Single points in Gaussian bases in our DFT code, on PBE0-D3(BJ) structures, for the single steps that a search with the learned potential OrbMol-v2 found likeliest. Saddles have transition-state theory's rates, and bonds that break without one a ceiling, from rejoining at every collision. The rates are for 10 Pa of the vapour in 100 Pa of N2, and are forward ones alone, so less is lost where the products rejoin. Surfaces, chains and routes of several steps aren't counted, and can be far faster. Against 5 measured rates of silanes' and aluminium alkyls' eliminations at high pressure, the rates were off by a mean factor of 18.1 in ωB97M-V, 19.8 in PBE0-D3(BJ) and 86.0 in r²SCAN-D4. As free-energy barriers, in ωB97M-V, 8 differences between them of over 0.2 eV (0.68 on average) were 29% off, and 100% had the right sign. So ωB97M-V missed our pass mark (tenfold, with differences under 50% off and 85% right in sign). No transition metal's rate was checked, nor the slowing at low pressure. These rates aren't in the simulation.", "RuO4": {"fastest_at_400_°C": "RuO4 → RuO3 + O", "doubts": ["Some of these results are doubtful; see the notes after them."], "log10 of a ceiling on the calculated channels' forward rate per second at 200, 300 and 400 °C": {"ωB97M-V": [-20.2, -14.3, -10.3], "PBE0-D3(BJ)": [-25.2, -18.4, -13.7], "r²SCAN-D4": [-33.4, -25.1, -19.3], "ωB97M(2)": [-27.5, -20.3, -15.3], "CCSD(T)": [-25.0, -18.2, -13.6]}, "notes_on_the_results": {"doubts": ["The total lacks RuO4 → RuO2 + O2, which has no rate but may be faster."]}}, "AlH(CH3)2": {"fastest_at_400_°C": "AlH(CH3)2 → AlH(CH3) + CH3", "log10 of a ceiling on the calculated channels' forward rate per second at 200, 300 and 400 °C": {"ωB97M-V": [-20.9, -14.0, -9.5], "PBE0-D3(BJ)": [-19.9, -12.5, -7.8], "r²SCAN-D4": [-18.8, -11.5, -6.9], "ωB97M(2)": [-21.1, -13.9, -9.3], "CCSD(T)": [-20.2, -13.2, -8.7]}, "notes_on_the_results": {"doubts": ["The splitting of Al2H2(CH3)4 or Al3H3(CH3)6 isn't counted as decomposition. In ωB97M-V, under 0.1% of the formula units in 10 Pa are single AlH(CH3)2 at 100 °C, and 99.9% at 400 °C. The total lacks their reactions with each other, and the oligomers' own channels."]}}}}, "simulated_growth": {"about": "Simulated every 25 °C. Growth is the metal's atoms a nm² in the last cycle, and counts from 0.15. It's unlimited, as in chemical vapour deposition, if it's over 30 or if a dose of the precursor by itself still deposits over a quarter as much after 200 to 1,900 s of it, on the shared steps, which lack any traps or routes that this cycle's add. That deposit may then still be changing, by tenfold or more. What one reactant deposits otherwise is named at about that share, and etching is a net loss of the metal. Such rates assume an endless supply of gas. Self-limited growth needn't be saturated, since the cycle may clear the residues that stop a reactant by itself. A window is where growth is self-limited, the metal's share of the deposit is within 9 at.% of the film's, the precursor doesn't go on depositing with its residues, and no foreign solid is named. One is named only if it's favoured at the end of every dose (in unlimited growth, of the precursor's), among the elements and the incomplete set of compounds, nearly all binary, that were calculated. The face also has to hold over one atom a nm² of each of its foreign elements, even if only in whole ligands, so a solid may be favoured within a window too. Of several, the one that gains most for each of its atoms is named, though another may be more stable. Where the cycles swing, and no solid passes that test in all of them, one that passes it in over half of them is named. All four functionals put every checked deposition from a halide, a carbonyl or RuO4 too far uphill, by about half of its enthalpy's mean size, so a lack of growth, or etching, may be false even where they agree.", "doubt": "RuO3 leaves as fast as its vapour pressure in the model allows at 425 to 475 °C in rev-vdW-DF2; 625 to 650 °C in r²SCAN+rVV10; 450 to 475 and 525 °C in optB88-vdW. That rate is an upper bound, and the pressure can be several powers of ten off, so any etching, onset or end of growth there is unsure. At 375 °C in rev-vdW-DF2; 325 °C in r²SCAN+rVV10, where no growth is given, Ru starts to deposit within 200 more cycles, though perhaps not as the pure film. A functional was run so long at one temperature at most, so growth may start late at others too. Near or below the simulated amounts of O*, DFT's layers rebuild the face or react, so their saturation is unsure, and a real face may go on reacting.", "rev-vdW-DF2": {"outcomes": {"50 to 75 °C": "no growth of RuAl, with solid Al2O3 favoured", "100 to 375 °C": "no growth of RuAl, with solid Al2O3 favoured; the co-reactant by itself, from the clean face, goes on depositing its own metal", "400 to 475 °C": "the cycles deposit an excess of the co-reactant's metal, off the film's composition, with solid C favoured; the co-reactant by itself, from the clean face, goes on depositing its own metal", "500 °C": "no growth of RuAl, with solid Al2O3 favoured; the co-reactant by itself, from the clean face, goes on depositing its own metal", "525 °C": "the cycles deposit an excess of the co-reactant's metal, off the film's composition, with solid C favoured; a dose converts or removes nearly all of the main solid within reach, so the amounts may depend on that assumed depth; the co-reactant by itself, from the clean face, goes on depositing its own metal", "550 to 600 °C": "the cycles deposit an excess of the co-reactant's metal, off the film's composition, with solid C favoured; the co-reactant by itself, from the clean face, goes on depositing its own metal", "625 to 650 °C": "the cycles deposit an excess of the co-reactant's metal, off the film's composition, with solid C favoured; a dose converts or removes nearly all of the main solid within reach, so the amounts may depend on that assumed depth; the co-reactant by itself, from the clean face, goes on depositing its own metal"}, "°C": [100, 150, 200, 250, 300, 350, 400], "Ru in a cycle": [0, 0, 0, 0, 0, 0, 0.78], "Al in a cycle": [0, 0.0078, 0, 0, 0, 0.015, 130000], "Ru from the precursor alone": [0, 0, 0.016, 0, 0, 0, 0], "atoms from AlH(CH3)2 alone, in one dose after a long exposure of the clean face": [0.39, 11, 170, 1600, 9300, 39000, 130000], "where_the_layer_swings_from_cycle_to_cycle_so_that_the_last_ones'_mean_is_given": "500 to 525 °C", "at_375_°C_where_the_cycles_give_no_growth": {"left_on_each_nm2": {"O*": 16, "Al(CH3)*": 6.3, "AlO*": 1.1, "Al*": 0.12}, "Ru in a cycle, as the mean of the last 20 of 200 more": 0.69, "most_limiting_step": "None was confirmed. Making CH3* → CH2* + H* ten times faster both ways raises the growth a few cycles later from 3e-06 to 9.4e-06, the most of 27 tried that pile up no residue, but that gain fades. Over the last 20 of 200 more cycles the mean growth is 0.7 with that haste, and 0.69 without. No other step was followed so long."}}, "r²SCAN+rVV10": {"outcomes": {"50 to 125 °C": "no growth of RuAl, with solid Al2O3 favoured", "150 to 325 °C": "no growth of RuAl, with solid Al2O3 favoured; the co-reactant by itself, from the clean face, goes on depositing its own metal", "350 °C": "the cycles deposit an excess of the co-reactant's metal, off the film's composition, with solid C favoured; the co-reactant by itself, from the clean face, goes on depositing its own metal", "375 °C": "no growth of RuAl, with solid Al2O3 favoured; the co-reactant by itself, from the clean face, goes on depositing its own metal", "400 to 650 °C": "the cycles deposit an excess of the co-reactant's metal, off the film's composition, with solid C favoured; the co-reactant by itself, from the clean face, goes on depositing its own metal"}, "°C": [100, 150, 200, 250, 300, 350, 400], "Ru in a cycle": [0, 0, 0, 0, 0, 0.62, 0.58], "Al in a cycle": [0, 0, 0, 0, 0.011, 9200, 39000], "Ru from the precursor alone": [0, 0, 0, 0, 0, 0, 0], "atoms from AlH(CH3)2 alone, in one dose after a long exposure of the clean face": [0, 0.48, 15, 190, 1600, 9200, 39000], "earlier_cycles_that_did_grow_where_the_last_doesn't,_if_ten_or_more": {"375 °C": 21}, "at_325_°C_where_the_cycles_give_no_growth": {"left_on_each_nm2": {"O*": 16, "Al(CH3)2*": 2.6, "AlO*": 1.5, "Al(CH3)*": 0.57}, "Ru in a cycle, as the mean of the last 20 of 200 more": 0.86, "most_limiting_step": "None was confirmed. Making Al(CH3)2* → Al(CH3)* + CH3* ten times faster both ways raises the growth a few cycles later from 3.6e-07 to 0.86, the most of 27 tried that pile up no residue, but that gain fades. Over the last 20 of 200 more cycles the mean growth is 0.86 with that haste, and 0.86 without. No other step was followed so long."}}, "optB88-vdW": {"outcomes": {"50 to 75 °C": "no growth of RuAl, with solid Al2O3 favoured", "100 to 425 °C": "no growth of RuAl, with solid Al2O3 favoured; the co-reactant by itself, from the clean face, goes on depositing its own metal", "450 to 500 °C": "the cycles deposit an excess of the co-reactant's metal, off the film's composition, with solid C favoured; the co-reactant by itself, from the clean face, goes on depositing its own metal", "525 to 550 °C": "no growth of RuAl, with solid Al2O3 favoured; the co-reactant by itself, from the clean face, goes on depositing its own metal", "575 to 600 °C": "the cycles deposit an excess of the co-reactant's metal, off the film's composition, with solid C favoured; the co-reactant by itself, from the clean face, goes on depositing its own metal", "625 to 650 °C": "the cycles deposit an excess of the co-reactant's metal, off the film's composition, with solid C favoured; a dose converts or removes nearly all of the main solid within reach, so the amounts may depend on that assumed depth; the co-reactant by itself, from the clean face, goes on depositing its own metal"}, "°C": [100, 150, 200, 250, 300, 350, 400], "Ru in a cycle": [0, 0, 0, 0, 0, 0, 0], "Al in a cycle": [0, 0, 0, 0, 0, 0, 0.0098], "Ru from the precursor alone": [0, 0, 0, 0, 0, 0, 0], "atoms from AlH(CH3)2 alone, in one dose after a long exposure of the clean face": [0.19, 5.8, 89, 820, 4800, 19000, 58000], "still_changing_in_the_last_cycle": "525 °C", "at_400_°C_where_the_cycles_give_no_growth": {"left_on_each_nm2": {"O*": 16, "AlO*": 4.2, "Al(CH3)*": 1.8, "Al*": 0.13}, "most_limiting_step": "Al(CH3)2* → Al(CH3)* + CH3*, in the dose and purge of AlH(CH3)2. Its barrier on the bare face is 0.00 eV. Made ten times faster both ways, it raises the growth a few cycles later from 5.4e-07 to 9.5e-07, the most of 28 tried that pile up no residue. Over the last 20 of 200 more cycles the mean growth is 1.4e-06 with that haste, and 7.8e-07 without."}}, "RPBE": {"outcomes": {"50 to 125 °C": "no growth of RuAl, with solid Al2O3 favoured", "150 to 450 °C": "no growth of RuAl, with solid Al2O3 favoured; the co-reactant by itself, from the clean face, goes on depositing its own metal", "475 to 600 °C": "the cycles deposit an excess of the co-reactant's metal, off the film's composition, with solid C favoured; a dose converts or removes nearly all of the main solid within reach, so the amounts may depend on that assumed depth; the co-reactant by itself, from the clean face, goes on depositing its own metal", "625 to 650 °C": "the cycles deposit an excess of the co-reactant's metal, off the film's composition; a dose converts or removes nearly all of the main solid within reach, so the amounts may depend on that assumed depth; the co-reactant by itself, from the clean face, goes on depositing its own metal"}, "°C": [100, 150, 200, 250, 300, 350, 400], "Ru in a cycle": [0, 0, 0, 0, 0, 0, 0], "Al in a cycle": [0, 0, 0, 0, 0.024, 0.007, 0], "Ru from the precursor alone": [0, 0, 0, 0, 0, 0, 0], "atoms from AlH(CH3)2 alone, in one dose after a long exposure of the clean face": [0, 0.35, 10, 140, 390, 860, 2100], "still_changing_in_the_last_cycle": "325 °C", "at_400_°C_where_the_cycles_give_no_growth": {"left_on_each_nm2": {"O*": 16, "Al*": 14, "Al(CH3)*": 6.9, "AlO*": 0.68}}}, "rev-vdW-DF2, if every adsorbate crowds every other": {"50 to 275 °C": "no growth of RuAl, with solid Al2O3 favoured", "300 to 650 °C": "no growth of RuAl, with solid Al2O3 favoured; the co-reactant by itself, from the clean face, goes on depositing its own metal"}}, "one_simulated_cycle": {"about": "Cycle 51 of rev-vdW-DF2's simulation at 400 °C, on each nm². Only the largest amounts are given.", "doses": [{"dose": "RuO4", "gases_given_off_less_taken_up": {"H2(g)": 2.8, "CO(g)": 1.5, "RuO4(g)": -0.8, "C2H2(g)": 0.77, "CH3(g)": 0.077, "RuO3(g)": 0.018, "CH4(g)": 0.0054}, "left_after_its_purge": {"Al*": 14, "C2*": 6.2, "Al(CH3)*": 5.2, "AlO*": 1.7, "C*": 0.4, "AlH*": 0.23}, "change_in_solids": {"Al(s)": -3.0, "RuAl6(s)": 0.45, "Ru4Al13(s)": 0.08}}, {"dose": "AlH(CH3)2", "gases_given_off_less_taken_up": {"H2(g)": 310000, "AlH(CH3)2(g)": -130000, "C2H2(g)": 120000, "C2H4(g)": 3700, "CH4(g)": 1400, "CH3(g)": 19, "CO(g)": 1.7}, "left_after_its_purge": {"Al*": 14, "Al(CH3)*": 7.6, "C2*": 6.7, "AlH*": 0.19, "C*": 0.15}, "change_in_solids": {"Al(s)": 130000}}]}, "simulated_window_up_to_400_°C": {"rev-vdW-DF2": "none", "r²SCAN+rVV10": "none", "optB88-vdW": "none", "RPBE": "none", "agreement": "No functional has one.", "rev-vdW-DF2, if every adsorbate crowds every other": "none"}}